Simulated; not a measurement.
{"formula": "MnSe2O5", "space_group": "C2/c", "property": "surface energy and band edges", "of": {"face": "(0 0 1)", "termination": "Se, with O at 0.26 Å beneath it as cut"}, "method": {"name": "r²SCAN+U (U = 1.7 eV on Mn) on a slab, with HSE06 for the band edges that are marked so", "program": "dft", "known_error": "Magnets with a gap are untested, and on ten faces of other crystals ionisation energies were on average 0.8 eV too low in r²SCAN and 0.4 eV off in HSE06, and up to 1.7 and 1.1 too low. No slab in those tests had a U."}, "notes": ["The slab was started in the crystal's magnetic order, and no other was tried at the face.", "The moments are sizes, for each element's outermost atoms, however deep those lie. Each is within a sphere whose radius is about 0.4 of its atom's shortest bond, so a change in that bond at the face changes the value by that alone.", "The cut breaks 4.5 Mn–O (2.19 Å) bonds per nm², for the two new faces together.", "With a U, the d or f electrons at a face may have several states, and no other was sought.", "The slab is bare and stoichiometric. A learned potential (PET-OMat) chose its cut and starting positions, from which r²SCAN+U relaxed it, with its middle held. A reconstruction may have been missed.", "The remaining notes are on the crystal's structure and ground state.", "In our tests on oxides of divalent Mn or Ni, the gap in r²SCAN with a U was mostly too narrow, by up to 1.8 eV.", "r²SCAN+U can choose the wrong magnetic order, or give one to a crystal that really has none."], "values": {"surface_energy_J_per_m2": 0.25, "ionisation_energy_eV": 5.75, "electron_affinity_eV": 3.0, "ionisation_energy_hse06_eV": 6.35, "electron_affinity_hse06_eV": 2.63, "gap_at_face_eV": 2.76, "tensile_surface_stress_averaged_over_directions_N_per_m": 1.2, "outer_atoms_move_out_from_slab_middle_A": {"Se": 0.12}, "moment_within_spheres_of_topmost_atoms_μB": {"Mn": 4.2}, "their_moment_within_spheres_in_the_crystal_μB": {"Mn": 4.26}}, "structure": {"cell": {"a": 8.039, "b": 10.951, "c": 5.881, "beta": 118.28}, "sites": [["Mn", "4e", 0, 0.0815, 0.25], ["Se", "8f", 0.1492, 0.3577, 0.1217], ["O", "4e", 0, 0.4203, 0.25], ["O", "8f", 0.154, 0.0663, 0.6712], ["O", "8f", 0.1901, 0.2146, 0.2282]], "relaxed_in": "r²SCAN+U (U = 1.7 eV on Mn)", "starting_structure": "a calculated one from the Materials Project", "slab": {"atoms": 96, "thickness_A": 15.5, "surface_cell": {"a": 8.04, "b": 10.95, "gamma": 90.0}}}, "ground_state": {"method": "r²SCAN+U", "program": "dft", "energy_above_hull_meV_per_atom": 0, "magnetic_order": "antiferromagnetic"}, "run_times": {"this_property": ["The learned potential PET-OMat, first guess at the structure, which DFT may not use (32 atoms): 9 s on 4 vCPUs (AMD EPYC).", "The learned potential PET-OMat, screening and relaxations of candidate slabs, 4 runs: from 2.9 min (at most 96 atoms, 1 face) to 8.4 min (at most 200 atoms, 4 faces) on 16 vCPUs (AMD EPYC), summing to 22 min.", "r²SCAN+U relaxation in a fixed cell, 6 runs (spin-polarised, cell with vacuum): from 65 s (64 atoms, 4 k-points, 6 steps) to 3.0 min (128 atoms, 6 k-points, 5 steps) on 16 vCPUs (AMD EPYC), summing to 13 min.", "r²SCAN+U single point, 12 runs (spin-polarised): from 14 s (32 atoms, 30 k-points) to 2.4 min (128 atoms, 6 k-points, cell with vacuum) on 16 vCPUs (AMD EPYC), summing to 11 min.", "r²SCAN+U single point with band energies, 4 runs (spin-polarised): from 11 s (32 atoms, 18 k-points, bands at 1 k-point) to 5.2 min (128 atoms, 6 k-points, bands at 17 k-points, cell with vacuum) on 16 vCPUs (AMD EPYC), summing to 13 min.", "HSE06 single point with band energies (32 atoms, 18 k-points, bands at 4 k-points, spin-polarised): 1.7 min on 16 vCPUs (AMD EPYC).", "HSE06 single point, 3 runs (spin-polarised, cell with vacuum): from 2.1 min (64 atoms, 3 k-points) to 3.3 min (96 atoms, 2 k-points) on 16 vCPUs (AMD EPYC), summing to 8.7 min.", "Together these used 18 vCPU-hours.", "These runs were for 3 cuts of its faces together."]}}